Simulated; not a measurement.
{"formula": "Ge2TeS2", "space_group": "Cc", "property": "piezoelectric response", "method": {"name": "r²SCAN+rVV10, from the Berry phases and stresses of strained cells, the Born charges and the vibrations at Γ, at 0 K, with the response to a field in r²SCAN", "program": "dft", "known_error": "In our tests of r²SCAN on three crystals like wurtzite, d₃₃ was 2 to 20% from the measured one, and a soft crystal's coefficients, or those whose electrons' and atoms' parts largely cancel, can be much further off."}, "notes": ["The coefficients are the independent ones of one domain, in Voigt's notation, with x along a and y in the plane of a and b. e is for a held strain, and d for a free crystal. Both change sign in the inverted crystal.", "The values leave out spin–orbit coupling.", "The remaining notes are on the crystal's structure and ground state.", "The gap in r²SCAN+rVV10 is typically 20 to 30% too narrow, by our tests."], "structure": {"cell": {"a": 9.668, "b": 14.206, "c": 6.706, "beta": 135.03}, "sites": [["Ge", "4a", 0, 0.0596, 0], ["Ge", "4a", 0.229, 0.2313, 0.1463], ["Te", "4a", 0.3291, 0.4151, -0.0218], ["S", "4a", 0.3203, 0.0742, 0.2941], ["S", "4a", 0.4578, 0.2965, 0.6099]], "relaxed_in": "r²SCAN+rVV10", "starting_structure": "a calculated one from the Alexandria database"}, "values": {"largest_longitudinal_e_C_per_m2": null, "largest_longitudinal_d_pC_per_N": null, "largest_shear_d_pC_per_N": null, "size_of_hydrostatic_d_pC_per_N": null, "largest_longitudinal_g_mV_m_per_N": null, "largest_thickness_coupling_k2_percent": null, "largest_shear_thickness_coupling_k2_percent": null, "largest_clamped_film_e31f_C_per_m2": null, "largest_harvesting_figure_GPa": null, "e_C_per_m2": null, "d_pC_per_N": null}, "ground_state": {"method": "r²SCAN+rVV10", "program": "dft", "energy_above_hull_meV_per_atom": 159, "magnetic_order": "none"}, "notes_on_the_results": {"notes": ["The numbers that follow are only as calculated, and are too unsure to count as results. With the atoms free, the lowest eigenvalue of the elastic constants, which counts a shear's constant twice, is 0.9 GPa, which is within its error of zero, so the calculation can't tell whether the crystal is mechanically stable.", "Piezoelectric stress coefficients, with x along a and y in the plane of a and b: e₁₁ = 0.21, e₁₂ = 0.41, e₁₃ = 0.09, e₁₅ = −0.01, e₂₄ = 0.08, e₂₆ = 0.36, e₃₁ = −0.06, e₃₂ = −0.12, e₃₃ = 0.01 and e₃₅ = 0.05 C/m².", "Elastic constants, with the atoms free and no field: C₁₁ = 16.0, C₁₂ = 12.5, C₁₃ = 8.0, C₂₂ = 16.8, C₂₃ = 1.7, C₃₃ = 9.7, C₄₄ = 7.0, C₅₅ = 8.4, C₆₆ = 13.8, C₁₅ = −0.9, C₂₅ = −0.7, C₃₅ = −1.1 and C₄₆ = −0.8 GPa.", "The longitudinal e is largest in size along (x, y, z) = (0.64, 0.77, 0.00), at +0.48 C/m². Of that, +0.32 comes from the electrons with the atoms held, and +0.16 from the atoms' shifts, to which the vibration at 89 cm⁻¹ (50% S, 40% Te and 10% Ge, by kinetic energy) gives +0.24.", "A plate's most nearly longitudinal thickness vibration has a coupling k² of up to 7.8%, with the plate's normal along (x, y, z) = (0.65, 0.76, 0.00). Along it, the static permittivity with the cell held is 10.9, and the stiffness against stretching is 28 GPa. A shear thickness vibration's k² is up to 8.1%, with the normal along b. Its motion is along (x, y, z) = (1.00, 0.00, −0.06), with an e of 0.36 C/m² in size and a stiffness at zero field of 13.8 GPa. The static permittivity along that normal is 11.8.", "In a film that its substrate holds in the plane, the transverse coefficient e₃₁,f, which is the charge on its faces for a stretch in the plane, is up to 0.27 C/m² in size, with the film's normal along (x, y, z) = (−0.91, 0.39, 0.13). With that normal, e₃₁,f is −0.27 C/m² for a stretch along (x, y, z) = (0.35, 0.91, −0.23), against −0.02 for one across that. Of the −0.27, +0.08 comes from the electrons with the atoms held, and −0.35 from the atoms' shifts, to which the vibration at 89 cm⁻¹ (50% S, 40% Te and 10% Ge, by kinetic energy) gives −0.38. The harvesting figure e₃₁,f²/ε is up to 0.77 GPa, with the normal along (x, y, z) = (−0.93, 0.33, 0.15), where the film's relative permittivity is 10.4.", "The strain coefficients d are too unsure to count one by one, since together they would change by more than a quarter with C₁₁, C₂₂, … C₆₆ each 1 GPa stiffer and the vibrations stiffer by their likely error. Most of that change comes from the elastic constants. So stiffened, the largest longitudinal d would be 19.8 pC/N, a plate's largest voltage coefficient g would be 208 mV m/N and the largest shear coefficient would be 45.3 pC/N. The hydrostatic coefficient is too unsure to count as a result, since a small error in the forces would change it by more than a quarter.", "Those oversensitive figures came out as follows: the largest longitudinal d 70.4 pC/N, a plate's largest g 670.5 mV m/N, the largest shear coefficient 115.0 pC/N and the hydrostatic coefficient 56.3 pC/N."]}, "run_times": {"this_property": ["r²SCAN+rVV10 finite-difference Γ-point phonons with their ground state (10 atoms, 48 k-points): 5.6 min on 4 vCPUs (AMD EPYC).", "r²SCAN DFPT permittivity and Born charges with their ground state (10 atoms, 48 k-points, further k-points of its own for the field's response): 26 s on 16 vCPUs (AMD EPYC).", "r²SCAN+rVV10 single point with Berry-phase polarisation, 7 runs (10 atoms, 5×5×5 k-mesh): 27 to 70 s each on 4 vCPUs, summing to 4.6 min.", "r²SCAN+rVV10 single point with Berry-phase polarisation, 2 runs (10 atoms, 5×5×5 k-mesh): 10 to 12 s each on 16 vCPUs (AMD EPYC).", "Together these used 53 vCPU-minutes."]}}